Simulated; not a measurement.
{"material": "amorphous SiO₂/largely crystalline HfO₂ with an oxide layer of 50% La and 50% Pm", "family": "dipole layers between amorphous silica and largely crystalline hafnia", "design": {"dopant": "La", "codopant": "Pm", "share": 50}, "added_cations_1e14_per_cm2": {"La": 3.63, "Pm": 3.63}, "method": "Learned potentials made this structure. NEP89 quenched the two films, and PET-MAD relaxed them, and then, with every mass set to 25 u, melted the middle of the stack at 5000 K, held it at 3200 K for 4.5 ps, cooled it to 1400 K in 9 ps and then to 100 K, and relaxed it. r²SCAN in our DFT code at 500 eV (PAW, Γ point, dipole correction) then relaxed it for up to 12 steps, towards 0.12 eV/Å. Atoms tagged 0 stayed where the potentials put them, and those tagged 2 moved as one body. The undoped stacks' and crystalline oxides' values were calculated beforehand in our DFT code, with the same PAW files. A threshold shift is the vacuum step of a blank, which is the same stack with a layer of HfO₂, less this stack's. The learned potential is poor for open 4f shells, so it melted La in place of Pm, and only the DFT relaxation tells the two apart. There Pm is trivalent, with its 4f electrons held in the core, so their levels are left out of the gap.", "check_against_measurements": "This method missed its check: for six elements, differences between mean shifts were 0.32 V off, where 0.25 was allowed and predicting no change gives 0.44. That supports a large change's direction, and not its size. The other quantities are unchecked. No measured shift was compared for Pm.", "limits": "There is no silicon channel, gate metal or fixed charge, and the layer was put at the interface by hand. The potentials have no explicit long-range electrostatics. PET-MAD's energies favour large dipoles more than r²SCAN's do, so it probably exaggerates differences between layers. The slab's free faces can set its gap. The melt's height is fixed by an assumed volume for each oxide, which the added thickness mostly repeats.", "note": "This is one small glass. Its step scatters from glass to glass by 0.6 to 1.2 V, depending on the layer, so only the mean of many is a prediction. A state's shares are as our DFT code divides it among the atoms, and another division would give other shares.", "caution": "Some of these results are doubtful; see the notes after them.", "zero_of_the_shifts": "The blank only adds HfO₂ to HfO₂, which should shift nothing, yet its vacuum step lies 0.26 ± 0.05 V from that of the stack with no layer, for an unknown cause. So the zero of these shifts is unsure by about that much, and those from the blank were mostly more negative than the measured ones.", "threshold_shift_of_all_cells_V": {"mean": -0.675, "standard_error": 0.064, "cells": 128, "mean_from_the_stack_with_no_layer": -0.411}, "r2SCAN": {"vacuum_step_hafnia_less_silica_eV": -0.8, "slab_gap_eV": 3.988, "highest_filled_state_shares": {"Si": 0.0, "O": 0.95, "Hf": 0.04, "Pm": 0.0, "La": 0.0}, "lowest_empty_state_shares": {"Si": 0.01, "O": 0.3, "Hf": 0.23, "Pm": 0.02, "La": 0.45}, "threshold_shift_V": -1.602, "largest_force_left_eV_per_angstrom": 0.262, "dopants": {"La": {"effective_coordination_number": 6.21, "oxygen_bond_angstrom": 2.488, "share_of_its_oxygens_on_Si": 0.37, "share_of_its_oxygens_on_Hf": 0.53}, "Pm": {"effective_coordination_number": 4.77, "oxygen_bond_angstrom": 2.312, "share_of_its_oxygens_on_Si": 0.5, "share_of_its_oxygens_on_Hf": 0.5}}, "Si_O_Si_bridges": 42, "oxygens_on_one_Si": 12, "O_O_bonds": 0}, "structure_from_the_learned_potentials": {"cell_angstrom": [10.5, 10.5, 29.0], "elements": "Si O O O O O Si Si Si O O Si O O O O Si O Si O O Si Si O O O Si O O Si O O Si Si O Si O Si O O Si Si Si O O O O O Si O O O O O O O O O Si O O O Si O Si O Si O O O Si O Hf Hf Hf O O O O O O O O O O O O Hf Hf Hf O O Hf Hf Hf O Hf Hf O Hf Hf O O O O O Hf O O O Hf Hf O Hf O O O Hf O Hf O O O O O O O O Hf O O O O O O Hf Hf Hf O Hf O O O O O O Pm O O Pm O La O Pm La O Pm La La O O O O O", "tags": "11100010111010010101100000010100011110001100100101010010101101101001010122221122211221111112112221212121112211112111221221111222221221212221112211111111111111111111", "positions_angstrom": [[10.011, 6.455, 10.62], [9.18, 5.395, 9.644], [5.67, 9.538, 10.066], [1.648, 9.165, 5.4], [3.771, 7.743, 5.023], [7.476, 1.032, 5.664], [1.937, 4.373, 13.594], [8.667, 5.42, 8.077], [1.475, 6.964, 15.133], [0.772, 3.446, 14.2], [6.794, 1.476, 9.907], [5.131, 8.196, 5.81], [5.856, 6.865, 10.725], [7.151, 5.95, 7.957], [3.136, 3.356, 6.966], [9.102, 9.759, 11.913], [9.757, 3.975, 6.054], [0.805, 0.361, 13.512], [4.71, 3.02, 6.938], [3.42, 3.999, 14.078], [1.956, 4.142, 9.246], [0.182, 9.459, 6.016], [2.316, 7.725, 5.719], [6.136, 0.165, 7.686], [9.752, 8.157, 5.679], [8.655, 4.036, 7.243], [6.038, 0.501, 6.126], [1.773, 5.997, 13.806], [9.465, 2.635, 5.249], [2.188, 4.944, 10.638], [4.958, 1.707, 6.0], [1.26, 6.576, 5.3], [10.224, 6.617, 5.864], [4.967, 8.231, 10.687], [5.268, 8.621, 14.958], [5.671, 2.684, 9.984], [1.569, 8.544, 14.568], [5.891, 5.716, 6.968], [1.317, 1.88, 8.267], [0.708, 3.971, 6.771], [6.663, 0.001, 9.21], [5.39, 5.336, 11.11], [0.189, 0.71, 8.426], [9.818, 6.382, 7.436], [9.858, 7.988, 10.062], [0.458, 9.828, 7.592], [9.933, 0.17, 5.301], [4.686, 2.347, 11.198], [9.016, 1.282, 6.017], [1.734, 4.014, 11.932], [6.062, 6.858, 5.794], [10.416, 0.244, 9.953], [9.345, 1.273, 7.638], [4.539, 5.926, 7.859], [3.71, 7.829, 9.692], [2.402, 7.455, 7.329], [9.459, 6.326, 12.129], [9.585, 5.311, 5.126], [4.837, 9.495, 13.644], [6.221, 4.221, 10.236], [4.741, 8.423, 7.38], [4.652, 8.603, 12.267], [1.917, 10.159, 14.471], [5.104, 2.772, 8.482], [9.304, 9.472, 10.37], [5.697, 9.625, 5.303], [1.774, 3.389, 7.836], [1.133, 6.166, 10.571], [5.662, 4.224, 6.368], [5.746, 5.023, 12.638], [3.788, 7.325, 8.136], [8.105, 9.77, 9.321], [4.325, 4.57, 23.538], [7.825, 9.822, 23.556], [6.075, 1.906, 22.441], [7.825, 0.79, 22.163], [2.584, 7.393, 20.244], [9.388, 9.953, 20.156], [6.077, 8.528, 23.925], [4.326, 3.317, 21.953], [7.829, 8.572, 21.97], [7.611, 4.765, 18.153], [7.722, 10.158, 17.954], [6.073, 5.717, 23.97], [6.072, 0.471, 23.977], [8.955, 2.405, 13.185], [6.112, 2.12, 20.332], [5.969, 6.103, 18.658], [4.347, 8.867, 19.788], [7.864, 3.606, 19.878], [8.559, 10.1, 15.159], [4.325, 0.79, 22.156], [2.621, 6.485, 18.327], [6.852, 3.485, 16.67], [4.325, 9.824, 23.552], [0.825, 0.791, 22.156], [0.825, 4.571, 23.543], [9.418, 0.819, 18.734], [4.328, 8.57, 21.969], [6.765, 10.064, 15.795], [7.824, 4.57, 23.541], [7.804, 2.24, 18.301], [2.575, 0.474, 23.974], [8.67, 3.659, 15.851], [6.129, 9.939, 20.073], [6.153, 4.687, 20.162], [2.577, 7.16, 22.45], [9.572, 3.278, 23.916], [9.553, 7.465, 20.219], [2.57, 2.533, 20.112], [4.462, 3.467, 19.873], [0.764, 8.831, 19.808], [9.578, 8.53, 23.926], [7.778, 8.652, 19.82], [0.933, 7.63, 18.216], [4.587, 10.218, 18.067], [7.826, 6.045, 22.158], [9.574, 1.908, 22.445], [6.05, 7.412, 20.34], [9.577, 7.161, 22.451], [2.577, 5.719, 23.971], [2.586, 9.917, 19.846], [9.536, 2.125, 20.322], [7.541, 6.758, 14.395], [4.804, 2.487, 18.151], [2.576, 3.278, 23.908], [0.821, 3.318, 21.959], [9.576, 0.473, 23.977], [2.575, 1.907, 22.439], [7.825, 3.318, 21.956], [0.312, 2.307, 18.059], [9.575, 5.718, 23.971], [0.827, 6.043, 22.157], [4.443, 7.542, 18.25], [0.826, 8.569, 21.969], [0.682, 3.466, 19.72], [0.825, 9.825, 23.552], [6.076, 7.161, 22.449], [6.074, 3.276, 23.91], [6.104, 0.906, 18.631], [3.992, 5.133, 18.981], [0.497, 10.222, 18.248], [4.327, 6.043, 22.152], [2.575, 8.531, 23.923], [6.296, 3.767, 14.747], [2.64, 6.61, 16.195], [5.008, 2.43, 13.439], [9.557, 4.658, 19.888], [1.316, 4.932, 18.538], [5.094, 6.064, 14.806], [3.422, 10.321, 13.812], [8.266, 4.713, 13.656], [6.342, 1.378, 16.309], [0.027, 1.797, 11.975], [10.059, 1.86, 15.389], [5.628, 5.228, 16.779], [2.554, 0.918, 18.024], [9.213, 8.204, 13.816], [9.61, 6.15, 17.96], [3.752, 5.293, 10.839], [1.816, 0.534, 15.81], [10.416, 6.78, 15.508], [7.556, 7.408, 18.23], [5.989, 0.138, 13.774]]}, "structure_after_r2SCAN": {"cell_angstrom": [10.5, 10.5, 29.0], "elements": "Si O O O O O Si Si Si O O Si O O O O Si O Si O O Si Si O O O Si O O Si O O Si Si O Si O Si O O Si Si Si O O O O O Si O O O O O O O O O Si O O O Si O Si O Si O O O Si O Hf Hf Hf O O O O O O O O O O O O Hf Hf Hf O O Hf Hf Hf O Hf Hf O Hf Hf O O O O O Hf O O O Hf Hf O Hf O O O Hf O Hf O O O O O O O O Hf O O O O O O Hf Hf Hf O Hf O O O O O O Pm O O Pm O La O Pm La O Pm La La O O O O O", "tags": "11100010111010010101100000010100011110001100100101010010101101101001010122221122211221111112112221212121112211112111221221111222221221212221112211111111111111111111", "positions_angstrom": [[9.949, 6.457, 10.651], [9.144, 5.417, 9.644], [5.664, 9.499, 10.076], [1.648, 9.165, 5.4], [3.771, 7.743, 5.023], [7.476, 1.032, 5.664], [1.769, 4.0, 13.482], [8.667, 5.42, 8.077], [1.048, 6.538, 15.041], [0.5, 3.113, 13.993], [6.786, 1.453, 9.899], [5.131, 8.196, 5.81], [5.775, 6.819, 10.713], [7.151, 5.95, 7.957], [3.136, 3.356, 6.966], [8.896, 9.82, 11.811], [9.757, 3.975, 6.054], [0.348, -0.012, 13.622], [4.71, 3.02, 6.938], [3.194, 3.491, 13.989], [1.866, 4.209, 9.184], [0.182, 9.459, 6.016], [2.316, 7.725, 5.719], [6.136, 0.165, 7.686], [9.752, 8.157, 5.679], [8.655, 4.036, 7.243], [6.038, 0.501, 6.126], [1.595, 5.614, 13.773], [9.465, 2.635, 5.249], [2.078, 4.878, 10.633], [4.958, 1.707, 6.0], [1.26, 6.576, 5.3], [10.224, 6.617, 5.864], [4.908, 8.199, 10.664], [5.065, 8.523, 14.866], [5.64, 2.653, 9.994], [1.052, 8.168, 14.586], [5.891, 5.716, 6.968], [1.317, 1.88, 8.267], [0.708, 3.971, 6.771], [6.636, -0.024, 9.208], [5.243, 5.304, 11.09], [0.189, 0.71, 8.426], [9.818, 6.382, 7.436], [9.856, 7.997, 10.085], [0.458, 9.828, 7.592], [9.933, 0.17, 5.301], [4.659, 2.283, 11.185], [9.016, 1.282, 6.017], [1.62, 3.826, 11.81], [6.062, 6.858, 5.794], [10.358, 0.241, 9.945], [9.345, 1.273, 7.638], [4.539, 5.926, 7.859], [3.658, 7.84, 9.666], [2.402, 7.455, 7.329], [9.334, 6.367, 12.135], [9.585, 5.311, 5.126], [4.47, 9.376, 13.591], [6.157, 4.196, 10.29], [4.741, 8.423, 7.38], [4.464, 8.521, 12.199], [1.49, 9.775, 14.54], [5.104, 2.772, 8.482], [9.242, 9.464, 10.298], [5.697, 9.625, 5.303], [1.774, 3.389, 7.836], [1.05, 6.124, 10.663], [5.662, 4.224, 6.368], [5.392, 5.007, 12.646], [3.788, 7.325, 8.136], [8.072, 9.719, 9.216], [3.63, 4.177, 23.492], [7.13, 9.43, 23.51], [5.38, 1.513, 22.395], [7.13, 0.398, 22.118], [1.902, 6.996, 20.206], [8.637, 9.554, 20.022], [5.381, 8.135, 23.879], [3.631, 2.924, 21.907], [7.133, 8.179, 21.925], [6.987, 4.442, 18.202], [7.001, 9.933, 17.65], [5.378, 5.325, 23.925], [5.376, 0.079, 23.931], [8.563, 2.29, 13.265], [5.418, 1.735, 20.271], [5.287, 5.72, 18.588], [3.684, 8.492, 19.744], [7.179, 3.222, 19.855], [8.215, 10.126, 15.091], [3.63, 0.397, 22.11], [1.962, 6.089, 18.302], [6.53, 3.31, 16.558], [3.629, 9.432, 23.507], [0.129, 0.398, 22.111], [0.13, 4.179, 23.498], [8.73, 0.437, 18.642], [3.632, 8.177, 21.924], [6.391, 10.064, 15.667], [7.128, 4.177, 23.496], [7.133, 1.909, 18.256], [1.88, 0.081, 23.928], [8.488, 3.51, 16.084], [5.516, 9.566, 19.955], [5.446, 4.292, 20.1], [1.881, 6.767, 22.404], [8.876, 2.885, 23.871], [8.88, 7.06, 20.196], [1.867, 2.124, 20.095], [3.764, 3.075, 19.821], [0.084, 8.443, 19.753], [8.883, 8.138, 23.881], [7.095, 8.204, 19.818], [0.253, 7.242, 18.176], [3.869, 9.834, 18.077], [7.13, 5.653, 22.112], [8.879, 1.516, 22.399], [5.362, 7.018, 20.302], [8.881, 6.768, 22.406], [1.882, 5.326, 23.925], [1.898, 9.516, 19.853], [8.864, 1.706, 20.256], [7.347, 6.707, 14.344], [3.948, 1.978, 18.176], [1.881, 2.886, 23.863], [0.125, 2.925, 21.913], [8.881, 0.081, 23.932], [1.88, 1.514, 22.394], [7.129, 2.926, 21.91], [-0.305, 1.898, 18.005], [8.88, 5.326, 23.925], [0.131, 5.65, 22.111], [3.773, 7.161, 18.239], [0.13, 8.176, 21.924], [0.004, 3.056, 19.696], [0.13, 9.432, 23.506], [5.38, 6.768, 22.404], [5.378, 2.883, 23.864], [5.382, 0.556, 18.562], [3.356, 4.701, 18.811], [-0.165, 9.848, 18.226], [3.631, 5.65, 22.107], [1.88, 8.138, 23.878], [6.35, 3.854, 14.628], [2.034, 6.246, 16.253], [5.052, 2.461, 13.378], [8.895, 4.245, 19.888], [0.652, 4.537, 18.546], [5.213, 6.025, 14.674], [2.948, 9.857, 13.829], [8.49, 4.635, 13.87], [5.807, 1.394, 16.067], [-0.38, 1.466, 12.134], [9.811, 1.632, 15.495], [5.187, 4.956, 16.638], [1.899, 0.511, 18.136], [8.973, 8.201, 13.749], [8.987, 5.731, 17.978], [3.633, 5.271, 10.743], [1.398, 0.118, 15.901], [9.965, 6.255, 15.22], [6.896, 7.054, 18.191], [5.473, 0.133, 13.664]]}, "notes_on_the_results": {"known_limit": "Where our DFT code holds a lanthanide's 4f shell in the core, it uses pslibrary's PAW files with an added f projector. That projector was set by agreement with VASP, so a repeat in VASP isn't wholly independent. "}, "run_times": ["melt and quench of 2 cells with the learned potential PET-MAD, 64 runs (164 atoms): 2,078 to 4,706 s each on 4 vCPUs (AMD EPYC, Intel Xeon).", "r²SCAN relaxation in our DFT code, 128 runs (164 atoms): 149 to 1,070 s each on 16 vCPUs (AMD EPYC, Intel Xeon).", "HSE06 single point in our DFT code, 4 runs (164 atoms): 526 to 915 s each on 16 vCPUs (AMD EPYC, Intel Xeon)."]}